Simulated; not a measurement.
{"material": "amorphous Si₄₀La₃₇Al₂₃ oxide", "family": "silicate glasses and oxynitrides", "design": {"base": "Al", "second": "Si", "second_percent": 40, "third": "La", "third_percent": 37, "fourth": null, "fourth_percent": 0, "nitrogen": 0}, "nominal_atomic_percent": {"Al": 8.52, "La": 13.7, "O": 62.96, "Si": 14.81}, "method": "The learned potential PET-MAD-S 1.6 cooled 6 melts of about 99 atoms (starting temperature 3900 to 4400 K) at 85 to 96 K/ps, with its pressure corrected to DFT's, to 45% of their starting temperature, and then to 300 K in a few ps. r²SCAN+rVV10 then relaxed each glass's atoms and volume at 0 K. Springs kept the hot anions from pairing. So fast a quench leaves more disorder than a real glass has, and the composition may really crystallise or unmix. VASP then calculated the cells in r²SCAN+rVV10 at one k-point, without spin. A cell counts as relaxed if no force is over 0.15 eV/Å. A learned potential proposes how the ions follow a strain or a field, and directions in which it slides are pinned. That can leave one cell's modulus a fifth too high. The moduli are Voigt's averages, an upper bound. Neighbours are counted within 1.32 times the cation's usual distance to its three nearest anions, and their means are over the cations. The mean bond length averages each kind of bond's median. The formation energy is from the elements' crystals and molecules, whose runs had their own cutoff and k-meshes, with no correction. ε∞ and the Born charges are plain r²SCAN's. The spectrum is VASP's r²SCAN+U, with a U of 3 eV on La's 4f shell, in Dudarev's form. It is of independent electrons on a 2×2×2 mesh, with the empty bands raised by HSE06's shift from r²SCAN+U's levels. Tauc's line is fitted where α is 30,000 to 200,000 per cm, and no gap is given where it ends well below the cells' lowest transitions. The index is at 633 nm, from ε∞ in a finite field, with that spectrum's dispersion.", "check_against_measurements": {"summary": "Against measurements on dense films and bulk glasses of oxides and oxynitrides, this method's mean error, and its root-mean-square error in a change, were: density 1% low and 5% (45 cases); Young's modulus 18% low and 21% (29 cases); index 1% high and 3% (34 cases); dielectric constant κ 3% low and 37% (76 cases); Tauc gap 13% low and 23% (31 cases, and 1 with no value). Over amorphous materials of all sorts, they were 1% high and 2% for 50 bond lengths, and 1% high and 13% for 53 coordination numbers. No formation energy or thermal conductivity was compared. Those cases had no U on La, so the Tauc gap and the index with it haven't been compared with measurements.", "properties": {"density": {"bar": "met", "least_change_taken_as_resolved": "12%"}, "Young's modulus": {"bar": "missed, with an error in a change of 21% (23% among films), against a bar of 11% and 64% for predicting no change", "least_change_taken_as_resolved": "26%"}, "refractive index": {"bar": "missed, with an error in a change of 4.1% among films, against a bar of 3.5% and 19% for predicting no change", "least_change_taken_as_resolved": "7%"}, "dielectric constant κ": {"bar": "missed, with an error in a change of 37% (45% among films), against a bar of 15% and 90% for predicting no change", "least_change_taken_as_resolved": "45%"}, "Tauc gap": {"bar": "missed, with an error in a change of 23%, against a bar of 9% and 39% for predicting no change", "least_change_taken_as_resolved": "26%"}, "mean bond length": {"bar": "missed, with an error in a change of 2.7% among films, against a bar of 2% and 22% for predicting no change", "least_change_taken_as_resolved": "4%"}, "mean coordination number": {"bar": "missed, with an error in a change of 13% (15% among films), against a bar of 10% and 69% for predicting no change", "least_change_taken_as_resolved": "17%"}}}, "known_limit": "In the comparison with measurements, five of nine films with much La or Zr had a calculated κ of 1.6 to 1.8 times the measured one, though two of LaLuO₃ had a third too little. So a rise in κ that comes from adding either may not be real.", "density_g_per_cm3": {"mean": 4.253, "standard_error": 0.046, "cells": 6}, "youngs_modulus_gpa": {"mean": 84.712, "standard_error": 4.091, "cells": 6}, "refractive_index": {"mean": 1.76, "standard_error": 0.009, "cells": 4}, "static_dielectric_constant": {"mean": 11.58, "standard_error": 0.474, "cells": 4}, "tauc_gap_ev": {"mean": 5.975, "standard_error": 0.158, "cells": 4}, "mean_coordination": {"mean": 5.295, "standard_error": 0.065, "cells": 6}, "mean_bond_length_angstrom": {"mean": 2.113, "standard_error": 0.01, "cells": 6}, "formation_energy_ev_per_atom": {"mean": -3.358, "standard_error": 0.006, "cells": 6}, "reuss_lower_bound_on_youngs_modulus_gpa": 64.204, "neighbours": {"Al": {"O": {"number": 4.294, "median_distance_angstrom": 1.777}}, "La": {"O": {"number": 7.309, "median_distance_angstrom": 2.524}}, "O": {"Al": {"number": 0.586, "median_distance_angstrom": 1.777}, "La": {"number": 1.583, "median_distance_angstrom": 2.524}, "Si": {"number": 0.947, "median_distance_angstrom": 1.633}}, "Si": {"O": {"number": 4.023, "median_distance_angstrom": 1.633}}}, "spectrum": {"note": "Near and below the gap it includes the defect states that so fast a quench leaves.", "photon_energy_ev": [5.0, 5.5, 6.0, 6.5, 7.0, 7.5, 8.0, 8.5, 9.0], "epsilon_2": [0.0, 0.006, 0.038, 0.171, 0.437, 0.941, 1.809, 2.595, 3.099]}, "notes_on_the_results": {"remarks": ["HSE06's highest filled and lowest empty levels at Γ, which may be a defect's, lie 5.18, 5.82, 5.68, 5.11 eV apart in the cells. It puts the six levels on each side of the gap 1.16 eV further apart, on average, than r²SCAN+U does.", "Tauc's line is fitted to the cells' mean r²SCAN+U spectrum of independent electrons, raised by that much, where α is 30,000 to 200,000 cm⁻¹. α first reaches 10,000 cm⁻¹ at 6.20 eV and 100,000 cm⁻¹ at 7.20 eV.", "The cells' own indices are 1.770, 1.738, 1.780, 1.750, and those cells' mean density is 4.214 g/cm³."]}, "run_times": ["melt and quench on the learned potential PET-MAD-S 1.6 (with VASP's single points, to correct its pressure), 6 runs (97 to 100 atoms): 5,724 to 6,327 s each on 4 vCPUs (AMD EPYC, Intel Xeon).", "r²SCAN+rVV10 relaxation in VASP, 6 runs (97 to 100 atoms): 362 to 1,208 s each on 16 vCPUs (AMD EPYC).", "r²SCAN response to a field in VASP, 4 runs (97 to 100 atoms): 1,302 to 3,012 s each on 16 vCPUs (AMD EPYC, Intel Xeon).", "r²SCAN+rVV10 force constants in VASP, 4 runs (97 to 100 atoms): 553 to 1,415 s each on 16 vCPUs (AMD EPYC, Intel Xeon).", "r²SCAN+rVV10 elastic constants in VASP, 6 runs (97 to 100 atoms): 1,066 to 1,829 s each on 16 vCPUs (AMD EPYC, Intel Xeon).", "HSE06 levels in VASP, 4 runs (97 to 100 atoms): 196 to 340 s each on 16 vCPUs (AMD EPYC, Intel Xeon).", "r²SCAN response to a field in VASP (again, by damped steps, as the Born charges had missed their sum rule), 2 runs (97 to 100 atoms): 1,228 to 2,667 s each on 16 vCPUs (AMD EPYC, Intel Xeon).", "r²SCAN+U levels in VASP, 4 runs (97 to 100 atoms): 213 to 270 s each on 4 vCPUs (AMD EPYC, Intel Xeon).", "r²SCAN+U optical spectrum in VASP, 4 runs (97 to 100 atoms): 493 to 970 s each on 16 vCPUs (AMD EPYC)."]}